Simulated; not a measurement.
{"formula": "SrAu2Ga5", "space_group": "Immm", "property": "relaxed structure and formation energy", "method": {"name": "r²SCAN", "program": "our DFT code", "known_error": "On alloys and other crystals with few anions or none in our tests, it missed measured formation enthalpies by 0.05 eV per atom and volumes by 1.5% on average. Its competing phases and elements may have used any of our builds. Put on one zero, their energies agreed within 0.13 meV per atom in nine of ten, but about one magnetic run in fifty ended in another state."}, "notes": ["A learned potential took the relaxation's first steps, and DFT finished it. No distortion of lower symmetry was looked for, except any that an order of spins or orbitals brings, so the crystal may be unstable against one.", "The values with spin–orbit coupling rest on a further run, with no atom moved. All the others leave it out. In our tests on six compounds, our DFT code and VASP differed by 0.01 eV per atom on average in the coupling's effect on the formation energy.", "The hull is built from a list of measured and predicted phases of these elements, in the same method. Most of those were relaxed by a learned potential and then loosely by DFT, which in a few left the potential's cell as it was.", "In our tests the cohesive energies of 22 transition metals missed by 0.4 eV per atom on average, and a compound carries its elements' errors in proportion.", "The states at the Fermi level are averaged over about 0.1 eV.", "A label such as Ga1 counts that element's sites, in the structure's order.", "The formation energy is relative to fcc Sr (ferromagnetic in r²SCAN, unlike the real metal; the moments lower that metal by about 8 meV per Sr atom), fcc Au and α-Ga.", "Our list of phases has no other structure of this formula, so none was compared."], "structure": {"cell": {"a": 4.247, "b": 7.363, "c": 10.187}, "sites": [["Sr", "2a", 0, 0, 0], ["Au", "4j", 0.5, 0, 0.2496], ["Ga", "2d", 0.5, 0, 0.5], ["Ga", "8l", 0, 0.1874, 0.3627]], "relaxed_in": "r²SCAN", "before_relaxation": {"source": "a calculated one from the Open Quantum Materials Database", "space_group": "Immm", "cell": {"a": 4.261, "b": 7.512, "c": 10.301}, "sites": [["Sr", "2a", 0, 0, 0], ["Au", "4j", 0.5, 0, 0.2456], ["Ga", "2d", 0.5, 0, 0.5], ["Ga", "8l", 0, 0.1877, 0.3628]]}}, "values": {"formation_energy_eV_per_atom": -0.385, "energy_above_hull_meV_per_atom": 70, "cohesive_energy_eV_per_atom": 3.24, "band_gap_eV": 0.0, "states_at_fermi_level_per_eV_per_atom": 0.31, "unenhanced_sommerfeld_coefficient_mJ_per_K2_per_mol_of_atoms": 0.73, "density_g_per_cm3": 8.65, "volume_Å3_per_atom": 19.91, "magnetic_order": "none", "formation_energy_with_spin_orbit_eV_per_atom": -0.399, "band_gap_with_spin_orbit_eV": 0.0, "states_at_fermi_level_with_spin_orbit_per_eV_per_atom": 0.31, "dimensions_of_bonding": 3, "is_polar": false, "nearest_neighbours_Å": {"Au–Ga": 2.55, "Sr–Au": 3.31}, "neighbours": {"Sr": "4 Au at 3.31 Å and 10 Ga (8 at 3.43 and 2 at 3.68 Å)", "Au": "7 Ga (1 at 2.55, 2 at 2.57 and 4 at 2.78 Å) and 2 Sr at 3.31 Å", "Ga1": "2 Au at 2.55 Å (180° apart), 8 Ga at 2.89 Å and 2 Sr at 3.68 Å [cuboctahedron]", "Ga2": "3 Au (1 at 2.57 and 2 at 2.78 Å), 6 Ga (4 at 2.76 to 2.89 and 2 at 3.26 Å) and 2 Sr at 3.43 Å"}, "lowest_mixture_of_other_formulas": [{"formula": "SrAuGa3", "space_group": "Cmcm", "share_of_atoms": 0.625, "formation_energy_eV_per_atom": -0.593, "structure_is_by_analogy": true}, {"formula": "AuGa2", "space_group": "Fm-3m", "share_of_atoms": 0.375, "formation_energy_eV_per_atom": -0.225, "structure_is_from": "the Materials Project"}], "energy_above_that_mixture_meV_per_atom": 70}, "notes_on_the_results": {"notes": ["No moments survive from a start with parallel spins."]}, "run_times": {"relaxation_and_ground_state": ["The learned potential PET-MAD, first guess at the structure, which DFT may not use (8 atoms): 21 s on 4 vCPUs (Intel Xeon).", "Our DFT code, r²SCAN single point, 4 runs (8 atoms): from 14 s (256 k-points, light settings) to 23 s (256 k-points, spin-polarised, light settings) on 4 vCPUs (Intel Xeon), summing to 75 s.", "Our DFT code, r²SCAN relaxation, 2 runs (8 atoms): 8 s (576 k-points, 4 steps) and 22 s (288 k-points, 5 steps) on 16 vCPUs.", "Our DFT code, r²SCAN single point with band energies (8 atoms, 288 k-points, bands at 244 k-points): 24 s on 16 vCPUs (Intel Xeon).", "Our DFT code, r²SCAN single point with density of states (8 atoms, 135 k-points, 1,080-point k-mesh for the density of states): 22 s on 16 vCPUs (Intel Xeon).", "Our DFT code, r²SCAN+SOC single point with density of states (8 atoms, 135 k-points, 1,080-point k-mesh for the density of states): 40 s on 16 vCPUs (Intel Xeon).", "Together these used 37 vCPU-minutes."]}}